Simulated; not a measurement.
{"material": "NbN on AlGaN₂(000-1)", "family": "contacts to nitride semiconductors", "design": {"semiconductor": "AlGaN2", "face": "(000-1)", "contact": "NbN"}, "name": "NbN on AlGaN₂(000-1)", "semiconductor": "AlGaN2", "semiconductor_face": "(000-1)", "contact": "NbN", "contact_structure": "rock salt", "contact_space_group": "Fm-3m", "spin": "none, so any magnetic order is left out", "terminating_element": null, "segregated_element": null, "method": "Periodic cells of alternating semiconductor and contact, each with two interfaces and its own orientation of the contact, which takes the strain. The learned potential PET-MAD chose each cell's endings and arrangement. Our DFT code then relaxed all but the semiconductor's middle in r²SCAN (PAW, 480 eV). A barrier joins r²SCAN's Fermi level to the bulk's HSE06 band edges through the electrostatic potential in that middle, with spin–orbit coupling in the valence edge. It is the named face's, and the interface energy is the mean of that face's and the opposite one's. The interface energy is against the bulk semiconductor and a bulk supercell of the strained contact that is free to distort, at the chemical potentials given, which are in the middle of any range that is left free, and against the pure element for any added atoms. That supercell has the area in which the cell was searched, and is at least 8 Å thick. The interface energy with no reservoir has each cell at the potentials that favour it least, of those that the two crystals allow with the difference between the two mixed elements held as given. A relaxation has settled once its forces are under 0.12 eV/Å and the next step promises under 0.03 eV, or once they are under 0.35 eV/Å and two steps have gained under 0.03 eV.", "check_against_measurements": {"summary": "This method failed its comparison with measurements on such contacts. Against published electron barriers of 13 contacts on GaN and AlN, it was 1.16 eV off (root mean square), though studies of n-type and p-type layers differ by more than that among themselves. Within one study, the difference between two contacts was 1.00 eV off, which is worse than the 0.42 eV of predicting none. AlGaN₂, BN, most compounds and interface energies are unchecked. That comparison came before the search was made to favour stoichiometric faces, and a rerun of most of its cases was still worse than predicting none. The calculated gaps of GaN and AlN are 3.15 and 5.61 eV, against a measured 3.43 (Liu et al., MRS Proceedings) and 6.02 (Physical Review B 82, 075208, 2010). So these values are this method's, and aren't known to be a real contact's.", "properties": {}}, "notes": ["across this face the ordered alloy is a stack of pure planes, and each face is tried with only three of its four endings, so which parent compound's layer the contact meets, and a surplus of up to a plane, needn't be a preference", "on this polar face the barrier is rough, as the potential's slope in the semiconductor's middle is followed in a straight line to the face", "every interface is clean and at 0 K; the search lets the outer 3 to 4 Å of each crystal mix, which for a reactive metal can take up most or all of the contact, as that may be only 11 Å thick", "the search is short and can miss the lowest arrangement, and the barriers have no image lowering or band bending", "the k-mesh is shifted to leave out the zone's centre, so states at a band's very edge aren't sampled; a negative barrier means that the Fermi level lies in the band, and its size is rough", "VASP supplied the band edges' small steps from the k-mesh to the true extrema, and the spin–orbit shift", "the two mixed elements' chemical potentials differ as the energies of formation of AlN and GaN do, or as nearly as the contact allows", "AlGaN₂ is an ordered crystal, which stands for the alloy with equal parts", "the search could add or remove outer atoms, so the element that meets the contact needn't be the one that usually ends this face"], "electron_barrier_eV": 1.89, "hole_barrier_eV": 2.29, "hse06_band_gap_eV": 4.18, "interface_energy_J_per_m2": 0.44, "interface_energy_with_no_reservoir_J_per_m2": 0.74, "values_are": "means over the cells", "cells_without_a_result": 0, "barrier_standard_error_eV": 1.46, "barrier_standard_error_is": "from these cells' scatter", "chemical_potentials_against_the_elements_eV": {"Al": -2.6, "Ga": -0.65, "N": -0.65, "Nb": -1.57}, "cells": [{"contact_face": "(111)", "contact_strains_percent": [0.9, 0.9], "area_angstrom2": 25.7, "formula": "Al11Ga13N42Nb17", "electron_barrier_eV": 0.44, "hole_barrier_eV": 3.75, "interface_energy_J_per_m2": 0.4, "rough_electron_barrier_at_the_opposite_face_eV": 2.01, "k_mesh": [6, 6, 1], "largest_force_eV_per_angstrom": 0.157, "relaxation_settled": true, "thickest_mixed_layer_angstrom": 0.0, "contact_atoms": 32, "contact_atoms_over_3.6_angstrom_from_the_semiconductors": 19, "structure_from_the_learned_potential": {"lattice_angstrom": [[4.718, 2.724, 0.0], [-4.718, 2.724, 0.0], [0.009, 0.124, 35.583]], "species": ["Nb", "Nb", "Nb", "N", "N", "N", "Nb", "Nb", "Nb", "N", "N", "N", "Ga", "Ga", "Ga", "N", "N", "N", "Al", "Al", "Al", "N", "N", "N", "Ga", "Ga", "Ga", "N", "N", "N", "Al", "Al", "Al", "N", "N", "N", "Ga", "Ga", "Ga", "N", "N", "N", "Al", "Al", "Al", "N", "N", "N", "Ga", "Ga", "Ga", "N", "N", "N", "Al", "Al", "Ga", "N", "N", "N", "Nb", "Nb", "N", "N", "N", "Nb", "Nb", "Nb", "N", "N", "N", "Nb", "Nb", "Nb", "N", "N", "N", "Nb", "Nb", "Nb", "N", "N", "N"], "cartesian_positions_angstrom": [[-0.005, 3.754, -13.371], [-1.437, 0.861, -13.423], [-3.258, 3.539, -13.417], [3.019, 1.821, -12.232], [0.06, 1.904, -12.216], [1.648, 4.44, -12.216], [-4.715, 2.721, -11.064], [-1.565, 2.725, -11.015], [1.572, 2.726, -10.794], [-1.579, 0.909, -9.879], [-3.135, 3.636, -9.879], [0.004, 3.621, -9.874], [-1.565, 0.91, -7.918], [-3.145, 3.623, -7.918], [-0.004, 3.635, -7.913], [1.574, 2.722, -7.284], [0.001, -0.0, -7.279], [-1.572, 2.722, -7.279], [-1.572, 2.723, -5.374], [0.001, -0.001, -5.373], [1.574, 2.723, -5.377], [-3.146, 3.63, -4.817], [-1.572, 0.907, -4.817], [0.0, 3.63, -4.818], [-3.145, 3.632, -2.846], [-1.573, 0.908, -2.846], [0.0, 3.632, -2.846], [-1.573, 2.724, -2.178], [0.0, 0.0, -2.178], [1.573, 2.724, -2.178], [-1.573, 2.724, -0.286], [0.0, 0.0, -0.286], [1.573, 2.724, -0.286], [-3.145, 3.632, 0.286], [-1.573, 0.908, 0.286], [0.0, 3.632, 0.286], [-3.145, 3.632, 2.252], [-1.573, 0.908, 2.252], [0.0, 3.632, 2.252], [-1.573, 2.724, 2.919], [0.0, 0.0, 2.919], [1.573, 2.724, 2.919], [-1.571, 2.724, 4.796], [0.001, 0.001, 4.799], [1.573, 2.724, 4.796], [-3.142, 3.631, 5.399], [-1.576, 0.907, 5.398], [0.0, 3.633, 5.398], [-0.0, 3.631, 7.337], [-3.129, 3.634, 7.338], [3.13, 3.634, 7.337], [-0.0, 0.018, 8.002], [1.558, 2.717, 8.047], [-1.558, 2.717, 8.047], [1.516, 2.695, 9.906], [-1.514, 2.695, 9.907], [-0.001, 0.071, 9.901], [3.031, 3.626, 10.604], [-3.033, 3.624, 10.605], [0.002, 3.668, 10.618], [-3.149, 1.824, 12.21], [3.143, 1.824, 12.231], [1.524, 2.673, 13.247], [-0.047, 0.092, 13.245], [-1.508, 2.735, 13.269], [-3.211, 3.585, 14.411], [-1.619, 0.992, 14.428], [0.079, 3.654, 14.429], [-0.013, 1.854, 15.831], [-3.134, 1.862, 15.852], [3.139, 1.797, 15.652], [-0.134, -0.055, 17.072], [1.715, 2.682, 17.061], [-1.574, 2.881, 17.17], [0.18, 3.678, 18.325], [1.384, 0.97, 18.307], [-1.571, 0.978, 18.306], [-0.132, 1.964, 19.59], [-3.004, 1.986, 19.568], [3.136, 1.798, 19.443], [-0.014, 0.055, 20.708], [1.585, 2.818, 20.833], [-1.564, 2.892, 20.967]]}, "structure_relaxed_in_r2scan": {"lattice_angstrom": [[4.718, 2.724, 0.0], [-4.718, 2.724, 0.0], [-0.06, 0.102, 35.629]], "species": ["Nb", "Nb", "Nb", "N", "N", "N", "Nb", "Nb", "Nb", "N", "N", "N", "Ga", "Ga", "Ga", "N", "N", "N", "Al", "Al", "Al", "N", "N", "N", "Ga", "Ga", "Ga", "N", "N", "N", "Al", "Al", "Al", "N", "N", "N", "Ga", "Ga", "Ga", "N", "N", "N", "Al", "Al", "Al", "N", "N", "N", "Ga", "Ga", "Ga", "N", "N", "N", "Al", "Al", "Ga", "N", "N", "N", "Nb", "Nb", "N", "N", "N", "Nb", "Nb", "Nb", "N", "N", "N", "Nb", "Nb", "Nb", "N", "N", "N", "Nb", "Nb", "Nb", "N", "N", "N"], "cartesian_positions_angstrom": [[0.036, 3.731, -13.411], [-1.392, 0.807, -13.58], [-3.224, 3.548, -13.373], [3.087, 1.803, -12.244], [-0.034, 1.892, -12.217], [1.699, 4.409, -12.279], [-4.658, 2.709, -11.102], [-1.684, 2.676, -10.984], [1.515, 2.805, -10.878], [-1.592, 0.903, -9.874], [-3.121, 3.659, -9.88], [-0.004, 3.603, -9.869], [-1.566, 0.904, -7.945], [-3.147, 3.635, -7.944], [-0.008, 3.635, -7.936], [1.572, 2.726, -7.271], [0.004, 0.001, -7.271], [-1.576, 2.722, -7.272], [-1.575, 2.724, -5.384], [0.001, 0.0, -5.383], [1.573, 2.724, -5.385], [-3.146, 3.633, -4.799], [-1.572, 0.907, -4.8], [-0.001, 3.632, -4.801], [-3.145, 3.632, -2.846], [-1.573, 0.908, -2.846], [0.0, 3.632, -2.846], [-1.573, 2.724, -2.178], [0.0, 0.0, -2.178], [1.573, 2.724, -2.178], [-1.573, 2.724, -0.286], [0.0, 0.0, -0.286], [1.573, 2.724, -0.286], [-3.145, 3.632, 0.286], [-1.573, 0.908, 0.286], [0.0, 3.632, 0.286], [-3.145, 3.632, 2.252], [-1.573, 0.908, 2.252], [0.0, 3.632, 2.252], [-1.573, 2.724, 2.919], [0.0, 0.0, 2.919], [1.573, 2.724, 2.919], [-1.573, 2.724, 4.805], [-0.0, -0.0, 4.81], [1.572, 2.724, 4.806], [-3.142, 3.633, 5.392], [-1.576, 0.909, 5.391], [-0.001, 3.631, 5.392], [-0.002, 3.631, 7.347], [-3.13, 3.632, 7.348], [3.131, 3.632, 7.346], [-0.0, 0.015, 7.978], [1.558, 2.717, 8.025], [-1.56, 2.713, 8.03], [1.516, 2.694, 9.914], [-1.518, 2.702, 9.922], [0.007, 0.069, 9.92], [3.032, 3.624, 10.576], [-3.035, 3.626, 10.566], [0.002, 3.669, 10.578], [-3.129, 1.783, 12.244], [3.134, 1.857, 12.272], [1.506, 2.627, 13.269], [-0.039, 0.056, 13.247], [-1.535, 2.777, 13.242], [-3.231, 3.545, 14.464], [-1.654, 0.999, 14.409], [0.088, 3.628, 14.454], [-0.016, 1.8, 15.816], [-3.116, 1.763, 15.865], [3.161, 1.838, 15.644], [-0.082, -0.234, 17.093], [1.686, 2.507, 17.072], [-1.559, 2.85, 17.1], [0.154, 3.53, 18.396], [1.419, 0.831, 18.36], [-1.563, 0.891, 18.215], [-0.173, 1.809, 19.642], [-2.941, 1.833, 19.615], [3.134, 1.753, 19.488], [0.058, -0.043, 20.742], [1.542, 2.721, 20.865], [-1.59, 2.867, 20.988]]}}, {"contact_face": "(111)", "contact_strains_percent": [0.9, 0.9], "area_angstrom2": 25.7, "formula": "Al12Ga12N42Nb16", "electron_barrier_eV": 3.35, "hole_barrier_eV": 0.84, "interface_energy_J_per_m2": 0.48, "rough_electron_barrier_at_the_opposite_face_eV": 1.68, "k_mesh": [6, 6, 1], "largest_force_eV_per_angstrom": 0.209, "relaxation_settled": true, "thickest_mixed_layer_angstrom": 0.0, "contact_atoms": 31, "contact_atoms_over_3.6_angstrom_from_the_semiconductors": 19, "structure_from_the_learned_potential": {"lattice_angstrom": [[4.718, 2.724, 0.0], [-4.718, 2.724, 0.0], [1.609, 2.637, 35.495]], "species": ["Nb", "Nb", "Nb", "N", "N", "N", "Nb", "Nb", "Nb", "N", "N", "N", "Ga", "Ga", "Ga", "N", "N", "N", "Al", "Al", "Al", "N", "N", "N", "Ga", "Ga", "Ga", "N", "N", "N", "Al", "Al", "Al", "N", "N", "N", "Ga", "Ga", "Ga", "N", "N", "N", "Al", "Al", "Al", "N", "N", "N", "Ga", "Ga", "Ga", "N", "N", "N", "Al", "Al", "Al", "N", "N", "N", "Nb", "N", "N", "N", "Nb", "Nb", "Nb", "N", "N", "N", "Nb", "Nb", "Nb", "N", "N", "N", "Nb", "Nb", "Nb", "N", "N", "N"], "cartesian_positions_angstrom": [[0.124, 3.685, -13.393], [-3.165, 3.495, -13.416], [-1.68, 0.996, -13.412], [-1.516, 2.825, -12.219], [4.596, 2.726, -12.221], [1.635, 2.619, -12.223], [-3.143, 1.817, -11.06], [0.004, 1.809, -11.014], [3.154, 1.812, -10.788], [-0.01, 3.628, -9.875], [1.579, 0.918, -9.876], [-1.566, 0.895, -9.877], [0.009, 3.627, -7.912], [1.567, 0.902, -7.913], [-1.573, 0.915, -7.914], [-1.572, 2.726, -7.283], [4.716, 2.722, -7.283], [1.576, 2.721, -7.282], [-1.571, 2.724, -5.375], [0.001, -0.001, -5.375], [1.574, 2.723, -5.375], [-3.145, 3.63, -4.818], [-1.572, 0.907, -4.818], [0.001, 3.631, -4.818], [-3.145, 3.632, -2.846], [-1.573, 0.908, -2.846], [0.0, 3.632, -2.846], [-1.573, 2.724, -2.178], [0.0, 0.0, -2.178], [1.573, 2.724, -2.178], [-1.573, 2.724, -0.286], [0.0, 0.0, -0.286], [1.573, 2.724, -0.286], [-3.145, 3.632, 0.286], [-1.573, 0.908, 0.286], [0.0, 3.632, 0.286], [-3.145, 3.632, 2.252], [-1.573, 0.908, 2.252], [0.0, 3.632, 2.252], [-1.573, 2.724, 2.919], [0.0, 0.0, 2.919], [1.573, 2.724, 2.919], [-1.571, 2.723, 4.804], [0.001, -0.001, 4.805], [1.574, 2.723, 4.845], [-3.144, 3.61, 5.384], [-1.555, 0.917, 5.384], [-0.017, 3.64, 5.385], [-3.146, 3.571, 7.352], [-1.521, 0.936, 7.353], [-0.053, 3.66, 7.352], [1.571, 2.722, 7.804], [-1.575, 2.724, 8.102], [0.001, -0.002, 8.102], [1.579, 2.746, 9.602], [-1.566, 2.716, 10.089], [4.71, 2.719, 10.089], [0.125, 3.555, 10.529], [-1.695, 0.834, 10.522], [1.572, 1.057, 10.54], [1.542, 2.636, 12.11], [0.05, 1.8, 13.264], [1.564, 4.396, 13.276], [-1.663, 4.52, 13.252], [-0.176, 3.65, 14.369], [1.543, 6.121, 14.301], [3.278, 3.617, 14.435], [0.132, 5.314, 15.736], [-1.661, 2.703, 15.727], [1.508, 2.669, 15.699], [1.648, 4.412, 17.108], [-0.117, 1.706, 16.867], [-1.573, 4.613, 16.845], [3.278, 3.462, 18.319], [-3.138, 3.689, 18.165], [-0.096, 3.488, 18.169], [0.183, 5.264, 19.453], [-1.687, 2.571, 19.432], [1.574, 2.789, 19.466], [1.62, 4.458, 20.907], [0.034, 1.721, 20.749], [-1.55, 4.445, 20.618]]}, "structure_relaxed_in_r2scan": {"lattice_angstrom": [[4.718, 2.724, 0.0], [-4.718, 2.724, 0.0], [1.821, 2.609, 35.475]], "species": ["Nb", "Nb", "Nb", "N", "N", "N", "Nb", "Nb", "Nb", "N", "N", "N", "Ga", "Ga", "Ga", "N", "N", "N", "Al", "Al", "Al", "N", "N", "N", "Ga", "Ga", "Ga", "N", "N", "N", "Al", "Al", "Al", "N", "N", "N", "Ga", "Ga", "Ga", "N", "N", "N", "Al", "Al", "Al", "N", "N", "N", "Ga", "Ga", "Ga", "N", "N", "N", "Al", "Al", "Al", "N", "N", "N", "Nb", "N", "N", "N", "Nb", "Nb", "Nb", "N", "N", "N", "Nb", "Nb", "Nb", "N", "N", "N", "Nb", "Nb", "Nb", "N", "N", "N"], "cartesian_positions_angstrom": [[0.069, 3.69, -13.362], [-3.168, 3.515, -13.387], [-1.757, 1.025, -13.536], [-1.516, 2.751, -12.197], [4.558, 2.805, -12.283], [1.606, 2.664, -12.217], [-3.208, 1.856, -11.076], [0.029, 1.763, -10.968], [3.214, 1.859, -10.897], [-0.032, 3.619, -9.872], [1.573, 0.946, -9.878], [-1.566, 0.896, -9.873], [0.004, 3.63, -7.923], [1.575, 0.907, -7.929], [-1.576, 0.912, -7.927], [-1.572, 2.724, -7.281], [4.719, 2.725, -7.286], [1.574, 2.723, -7.28], [-1.571, 2.725, -5.379], [-0.001, 0.001, -5.382], [1.573, 2.722, -5.379], [-3.145, 3.629, -4.814], [-1.574, 0.909, -4.814], [0.003, 3.634, -4.814], [-3.145, 3.632, -2.846], [-1.573, 0.908, -2.846], [0.0, 3.632, -2.846], [-1.573, 2.724, -2.178], [0.0, 0.0, -2.178], [1.573, 2.724, -2.178], [-1.573, 2.724, -0.286], [0.0, 0.0, -0.286], [1.573, 2.724, -0.286], [-3.145, 3.632, 0.286], [-1.573, 0.908, 0.286], [0.0, 3.632, 0.286], [-3.145, 3.632, 2.252], [-1.573, 0.908, 2.252], [0.0, 3.632, 2.252], [-1.573, 2.724, 2.919], [0.0, 0.0, 2.919], [1.573, 2.724, 2.919], [-1.572, 2.726, 4.806], [0.002, 0.002, 4.806], [1.573, 2.724, 4.847], [-3.144, 3.612, 5.381], [-1.553, 0.921, 5.377], [-0.018, 3.646, 5.377], [-3.144, 3.575, 7.352], [-1.521, 0.942, 7.349], [-0.051, 3.665, 7.348], [1.573, 2.726, 7.802], [-1.57, 2.728, 8.097], [-0.0, 0.002, 8.095], [1.577, 2.739, 9.598], [-1.577, 2.73, 10.09], [4.709, 2.724, 10.088], [0.129, 3.557, 10.525], [-1.703, 0.843, 10.527], [1.562, 1.067, 10.535], [1.559, 2.692, 12.109], [0.04, 1.848, 13.216], [1.565, 4.438, 13.241], [-1.639, 4.564, 13.222], [-0.216, 3.726, 14.303], [1.533, 6.128, 14.274], [3.345, 3.714, 14.332], [0.027, 5.346, 15.724], [-1.642, 2.737, 15.691], [1.54, 2.655, 15.67], [1.696, 4.371, 17.025], [-0.085, 1.73, 16.825], [-1.68, 4.605, 16.976], [3.318, 3.497, 18.322], [-3.173, 3.617, 18.172], [-0.026, 3.545, 18.053], [0.228, 5.201, 19.48], [-1.527, 2.64, 19.357], [1.556, 2.799, 19.451], [1.817, 4.49, 20.846], [0.128, 1.699, 20.709], [-1.528, 4.48, 20.591]]}}], "notes_on_the_results": {"notes": ["at this strain the contact's ideal crystal is unstable, and distorts in the cell as it does in the bulk; the interface energy is rough, since a thin film needn't distort just as that bulk does, and each 0.03 eV an atom between them is worth about 0.3 J/m², or 29% of a typical 1 J/m²", "the search could add or remove atoms at the chemical potentials given, as if from a reservoir, and the interface energy includes what that gained; had the two crystals been their only source, with pure elements left over or the alloy's proportions shifted, the same cells would give 0.74 J/m², or less if those elements reacted in turn"]}, "run_times": ["structure search with the learned potential PET-MAD, 3 runs (82 to 193 atoms): 384 to 863 s each on 16 vCPUs (AMD EPYC).", "r²SCAN relaxation in our DFT code, 2 runs (82 to 83 atoms): 297 to 369 s each on 16 vCPUs (AMD EPYC).", "r²SCAN single point in our DFT code (83 atoms): 145 s on 16 vCPUs (AMD EPYC).", "r²SCAN single point in our DFT code (82 atoms): 90 s on 16 vCPUs (AMD EPYC).", "r²SCAN single points of the bulk references in our DFT code (2 atoms): 8 s on 16 vCPUs (Intel Xeon).", "relaxation of the strained bulk contact with the learned potential PET-MAD, 2 runs (2 atoms): 20 to 21 s each on 4 vCPUs (AMD EPYC).", "relaxations of a shaken bulk supercell with the learned potential PET-MAD, 2 runs (24 atoms): 33 to 38 s each on 16 vCPUs (AMD EPYC).", "r²SCAN relaxation of a bulk supercell of the contact in our DFT code, 2 runs (24 atoms): 29 to 43 s each on 16 vCPUs (AMD EPYC, Intel Xeon).", "r²SCAN single point of a bulk supercell of the contact in our DFT code, 4 runs (24 atoms): 11 to 45 s each on 16 vCPUs (AMD EPYC, Intel Xeon)."]}